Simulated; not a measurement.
{"formula": "Na2CuSi4O10", "space_group": "P-1", "property": "band gap", "method": {"name": "HSE06, without phonons or spin–orbit coupling", "program": "dft", "known_error": "In our tests on nine magnetic oxides of copper, HSE06's gap was always wider than the measured one, by 1.4 eV on average."}, "notes": ["Excitations within a partly filled d shell can absorb light far below this gap.", "Coordinates of k are in the reciprocal axes of the conventional cell.", "The remaining notes are on the crystal's structure and ground state.", "r²SCAN can choose the wrong magnetic order, or give one to a crystal that really has none."], "caution": "The crystal's structure or ground state is in some doubt; see the notes after the results.", "values": {"band_gap_eV": 4.62, "gap_type": "indirect", "valence_top_at": "zone-boundary point k = (0, 0.5, 0)", "conduction_bottom_at": "zone-boundary point k = (0.5, −0.5, 0.5)", "least_direct_gap_eV": 4.66, "least_direct_gap_at": "zone-boundary point k = (0.5, −0.5, 0)", "sizes_of_the_largest_moments_within_atomic_spheres_μB": {"Cu": 0.78}}, "structure": {"cell": {"a": 6.934, "b": 7.603, "c": 9.723, "alpha": 105.57, "beta": 98.66, "gamma": 115.01}, "sites": [["Na", "2i", 0.187, 0.2758, 0.0243], ["Na", "2i", 0.1854, 0.6421, 0.4207], ["Cu", "2i", 0.3115, 0.3566, 0.5731], ["Si", "2i", 0.0647, 0.8718, 0.7512], ["Si", "2i", 0.2751, 0.6447, 0.8524], ["Si", "2i", 0.354, 0.1057, 0.2648], ["Si", "2i", 0.4557, 0.7476, 0.1908], ["O", "2i", 0.0346, 0.2757, 0.4197], ["O", "2i", 0.1007, 0.0512, 0.1804], ["O", "2i", 0.1103, 0.75, 0.8588], ["O", "2i", 0.165, 0.4318, 0.7144], ["O", "2i", 0.2911, 0.0931, 0.7981], ["O", "2i", 0.3202, 0.6121, 0.0115], ["O", "2i", 0.3411, 0.8846, 0.2611], ["O", "2i", 0.433, 0.5815, 0.2658], ["O", "2i", 0.458, 0.2749, 0.4299], ["O", "2i", 0.4866, 0.1782, 0.1478]], "relaxed_in": "r²SCAN", "starting_structure": "a measured one from the Crystallography Open Database"}, "ground_state": {"method": "r²SCAN", "program": "dft", "energy_above_hull_meV_per_atom": 7, "band_gap_eV": 2.14, "magnetic_order": "antiferromagnetic", "kind_of_order_is_decided_in_this_method": false}, "notes_on_the_results": {"notes": ["The remaining notes are on the crystal's structure and ground state.", "The magnetic order is undecided, since the lowest states are too close to rank with confidence.", "The gap depends on the order: in r²SCAN and on the same k-points, another state, with a net moment of 1.0 μB per formula unit, has a gap that is 0.06 eV narrower."]}, "run_times": {"this_property": ["HSE06 single point with band energies (34 atoms, 18 k-points, bands at 6 k-points, spin-polarised): 2.3 min on 16 vCPUs (AMD EPYC)."]}}